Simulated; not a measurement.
{"formula": "Sr3V2O8", "space_group": "R-3m", "property": "core-level binding energy in X-ray photoemission", "of": {"line": "V 2p3/2"}, "method": {"name": "HSE06 without the valence electrons' spin–orbit coupling, with a core electron taken out of one atom in a supercell of 52 atoms, and the valence electrons relaxed (ΔSCF)", "program": "dft", "known_error": "In our tests without moments, this calculation in HSE06 put 15 measured lines of elements past Ti too low by 0.4 to 2.8 eV, so only differences between one element's crystals should be set against measurements."}, "notes": ["The hole leaves the supercell charged. The DFT code adds 0.64 eV for its periodic images, with the electrons' permittivity of 3.6 that it gives in r²SCAN.", "Counted from the valence band's top, an energy tells as much of that top as of the atom's charge, and a spectrum that is counted from the Fermi level would lie higher.", "The energies are the calculation's own, with no measured line to set their scale. In the supercell, the DFT code's search for a lower state of the electrons was off. Satellites, vibrations and surfaces are left out.", "The remaining notes are on the crystal's structure and ground state.", "In our tests on thirteen oxides of pentavalent V, the gap in r²SCAN was from 13% narrower than the measured one to 30% wider, and more often wider."], "structure": {"cell": {"a": 5.609, "c": 20.12}, "sites": [["Sr", "3a", 0, 0, 0], ["Sr", "6c", 0, 0, 0.202], ["V", "6c", 0, 0, 0.4061], ["O", "6c", 0, 0, 0.3219], ["O", "18h", 0.1659, 0.8341, 0.5652]], "relaxed_in": "r²SCAN", "starting_structure": "a measured one from the Crystallography Open Database"}, "values": {"binding_energy_from_the_valence_band_top_eV": 513.72, "counted_from": "the valence band's top"}, "ground_state": {"method": "r²SCAN", "program": "dft", "energy_above_hull_meV_per_atom": 0, "magnetic_order": "none"}, "notes_on_the_results": {"notes": ["The same calculation in plain r²SCAN gives 516.83 eV. Part of that difference is the core's own, and alike in all of the element's crystals."]}, "run_times": {"this_property": ["HSE06 single point (13 atoms, 36 k-points): 12 s on 16 vCPUs (AMD EPYC).", "r²SCAN DFPT permittivity and Born charges with their ground state (13 atoms, 4×4×4 k-mesh, 4×4×4 k-mesh for the density and further k-points of its own for the field's response): 6 s on 16 vCPUs (AMD EPYC).", "pydefect, image-charge correction: 2 s on 4 vCPUs (AMD EPYC).", "HSE06 ΔSCF core-level binding energy from a ground state and a spin-polarised core-hole run (52 atoms, 9 k-points): 13 min on 16 vCPUs (AMD EPYC).", "r²SCAN single point (13 atoms, 36 k-points): 7 s on 4 vCPUs (AMD EPYC).", "r²SCAN ΔSCF core-level binding energy from a ground state and a spin-polarised core-hole run (52 atoms, 9 k-points): 47 s on 16 vCPUs (AMD EPYC).", "Together these used 3.8 vCPU-hours."]}}